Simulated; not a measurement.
{"formula": "LuCu2Si2", "space_group": "I4/mmm", "property": "Raman spectrum", "method": {"name": "harmonic modes at Γ, from force constants by perturbation theory in r²SCAN", "program": "The DFT code, with our own scripts for the modes and their symmetries", "known_error": "In our tests on 8 metals, half of 23 measured Raman lines were met within 2.1%, but three were 13 to 15% off."}, "notes": ["Only a few kinds of bond are examined in naming a mode's motion, so it may also stretch others.", "The lines' areas aren't calculated.", "The k-points can move a metal's low modes far: in our tests a denser mesh raised one by half in one metal, and made a large imaginary one real in another."], "caution": "Some of these results are doubtful; see the notes after them.", "values": {"lines_allowed_by_symmetry": 4, "strongest_line_cm-1": null, "strongest_line_percent_of_area": null, "strongest_line_efficiency_1e-9_per_cm_per_sr": null, "total_efficiency_1e-9_per_cm_per_sr": null, "lines": [{"frequency_cm-1": 129, "symmetry": "Eg", "kinetic_energy_and_motion": "Cu 81%, Si 19%"}, {"frequency_cm-1": 156, "symmetry": "B1g", "kinetic_energy_and_motion": "Cu 100%"}, {"frequency_cm-1": 334, "symmetry": "Eg", "kinetic_energy_and_motion": "Si 81%, Cu 19%; stretches Cu–Si"}, {"frequency_cm-1": 481, "symmetry": "A1g", "kinetic_energy_and_motion": "Si 100%; stretches Si–Si and Cu–Si"}], "optical_modes_by_where_symmetry_allows_them": {"Raman": "A1g + B1g + 2Eg", "infrared": "2A2u + 2Eu"}}, "structure": {"cell": {"a": 3.889, "c": 9.936}, "sites": [["Lu", "2a", 0, 0, 0], ["Cu", "4d", 0, 0.5, 0.25], ["Si", "4e", 0, 0, 0.3837]], "relaxed_in": "r²SCAN", "starting_structure": "a calculated one from the Materials Project"}, "ground_state": {"method": "r²SCAN", "program": "dft", "energy_above_hull_meV_per_atom": 0, "magnetic_order": "none"}, "notes_on_the_results": {"notes": ["In r²SCAN the crystal has no gap, so any laser would be in resonance.", "A separate calculation of its harmonic spectrum, by frozen waves, found no imaginary mode at its own wavevectors."]}, "run_times": {"this_property": ["r²SCAN DFPT Γ-point phonons with their ground state (5 atoms, 1,125 k-points): 3.1 min on 16 vCPUs (Intel Xeon)."]}}